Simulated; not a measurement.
{"formula": "La2Zn4Al3Ge", "space_group": "P-4m2", "property": "relaxed structure and formation energy", "method": {"name": "r²SCAN", "program": "dft", "known_error": "On alloys and other crystals with few anions or none in our tests, it missed measured formation enthalpies by 0.05 eV per atom and volumes by 1.5% on average. Its competing phases and elements may have used any of our builds. Put on one zero, their energies agreed within 0.13 meV per atom in nine of ten, but about one magnetic run in fifty ended in another state."}, "notes": ["A learned potential took the relaxation's first steps, and DFT finished it. No distortion of lower symmetry was looked for, except any that an order of spins or orbitals brings, so the crystal may be unstable against one.", "The hull is built from a list of measured and predicted phases of these elements, in the same method. Most of those were relaxed by a learned potential and then loosely by DFT, which in a few left the potential's cell as it was.", "The states at the Fermi level are averaged over about 0.1 eV.", "A label such as Zn1 counts that element's sites, in the structure's order.", "The formation energy is relative to double hcp La, hcp Zn, fcc Al and diamond Ge.", "Our list of phases has no other structure of this formula, so none was compared."], "values": {"formation_energy_eV_per_atom": -0.468, "energy_above_hull_meV_per_atom": 61, "cohesive_energy_eV_per_atom": 3.31, "band_gap_eV": 0.0, "states_at_fermi_level_per_eV_per_atom": 0.29, "unenhanced_sommerfeld_coefficient_mJ_per_K2_per_mol_of_atoms": 0.68, "density_g_per_cm3": 5.78, "volume_Å3_per_atom": 19.89, "magnetic_order": "none", "dimensions_of_bonding": 3, "is_polar": false, "nearest_neighbours_Å": {"Zn–Al": 2.5, "Zn–Ge": 2.6, "La–Zn": 3.3}, "neighbours": {"La": "8 Zn (4 at 3.30 and 4 at 3.41 Å), 6 Al (4 at 3.32 and 2 at 3.43 Å) and 2 Ge at 3.43 Å", "Zn1 and Zn2": "4 Al at 2.56 Å, 4 Zn at 3.07 Å and 4 La at 3.41 Å [distorted cuboctahedron]", "Zn3": "3 Al (1 at 2.50 and 2 at 2.60 Å), 2 Ge at 2.60 Å and 4 La at 3.30 Å", "Al1": "4 Zn at 2.60 Å, 4 Ge at 3.07 Å and 4 La at 3.43 Å [distorted cuboctahedron]", "Al2": "5 Zn (1 at 2.50 and 4 at 2.56 Å) and 4 La at 3.32 Å", "Ge": "4 Zn at 2.60 Å, 4 Al at 3.07 Å and 4 La at 3.43 Å [distorted cuboctahedron]"}, "lowest_mixture_of_other_formulas": [{"formula": "LaZn2Al2", "space_group": "I4/mmm", "share_of_atoms": 0.5, "formation_energy_eV_per_atom": -0.507, "structure_is_from": "the Materials Project"}, {"formula": "LaZn2AlGe", "space_group": "P4/nmm", "share_of_atoms": 0.5, "formation_energy_eV_per_atom": -0.552, "structure_is_by_analogy": true}], "energy_above_that_mixture_meV_per_atom": 61}, "structure": {"cell": {"a": 4.336, "c": 10.579}, "sites": [["La", "2g", 0, 0.5, 0.2483], ["Zn", "1a", 0, 0, 0], ["Zn", "1b", 0.5, 0.5, 0], ["Zn", "2g", 0, 0.5, 0.6357], ["Al", "1c", 0.5, 0.5, 0.5], ["Al", "2g", 0, 0.5, 0.8716], ["Ge", "1d", 0, 0, 0.5]], "relaxed_in": "r²SCAN", "before_relaxation": {"source": "a calculated one from the Alexandria database", "space_group": "P-4m2", "cell": {"a": 4.364, "c": 10.613}, "sites": [["La", "2g", 0, 0.5, 0.248], ["Zn", "1a", 0, 0, 0], ["Zn", "1b", 0.5, 0.5, 0], ["Zn", "2g", 0, 0.5, 0.6363], ["Al", "1c", 0.5, 0.5, 0.5], ["Al", "2g", 0, 0.5, 0.8712], ["Ge", "1d", 0, 0, 0.5]]}}, "notes_on_the_results": {"notes": ["No lower state came from starting with parallel or opposed spins."]}, "run_times": {"relaxation_and_ground_state": ["The learned potential PET-MAD, first guess at the structure, which DFT may not use (10 atoms): 10 s on 4 vCPUs (AMD EPYC).", "r²SCAN single point, 8 runs (10 atoms): from 9 s (192 k-points, light settings) to 27 s (192 k-points, spin-polarised, light settings) on 4 vCPUs (AMD EPYC), summing to 2.4 min.", "r²SCAN single point, 4 runs (20 atoms, spin-polarised, light settings): from 12 s (98 k-points) to 16 s (96 k-points) on 16 vCPUs (AMD EPYC), summing to 54 s.", "r²SCAN relaxation (10 atoms, 196 k-points, 5 steps): 21 s on 4 vCPUs (AMD EPYC).", "r²SCAN relaxation (10 atoms, 432 k-points, 4 steps): 15 s on 16 vCPUs (AMD EPYC).", "r²SCAN single point with band energies (10 atoms, 256 k-points, bands at 115 k-points): 11 s on 16 vCPUs (AMD EPYC).", "Together these used 33 vCPU-minutes."]}}